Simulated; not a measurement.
{"formula": "Tl4WF7", "space_group": "C2/m", "property": "electric field gradients and quadrupole couplings", "method": {"name": "r²SCAN+U (U = 3 eV on W)", "program": "dft", "known_error": "In our tests on 74 crystals, none a known magnet or with a U, 83 quadrupole couplings lay typically 10% from the measured ones, but small ones can be far off, and in four salts with nearly degenerate d orbitals Fe's Mössbauer splittings were mostly 1.6 to 3 times too large."}, "notes": ["The gradients are for atoms at rest. Vzz is the tensor's principal value of largest size. A site's number counts its element's sites in the structure's order.", "Spin–orbit coupling is left out, which can move the gradients at and beside Tl and W. In our tests it moved some heavy elements' by next to nothing, and Bi's in Bi₂Se₃ by over half.", "We haven't compared a gradient at Tl1, Tl2 and W with measurement, so the known error doesn't cover it.", "The gradients are those of the magnetic state, whose order, uneven filling of the orbitals or slight distortion can give a site a gradient or an asymmetry that the structure's symmetry forbids. Where it makes a site's atoms differ, the largest is given.", "The remaining notes are on the crystal's structure and ground state.", "The gap in r²SCAN+U may be too narrow, but a U on Mo or W can also open a gap in a crystal that is really a metal.", "The magnetic orders were compared without spin–orbit coupling, which is strong on W, and can change which is lowest.", "r²SCAN+U can choose the wrong magnetic order, or give one to a crystal that really has none."], "caution": "The crystal's structure or ground state is in some doubt; see the notes after the results.", "structure": {"cell": {"a": 12.694, "b": 4.182, "c": 10.88, "beta": 120.8}, "sites": [["Tl", "4i", 0.1861, 0, 0.7955], ["Tl", "4i", 0.4041, 0, 0.5957], ["W", "2a", 0, 0, 0], ["F", "2b", 0, 0.5, 0], ["F", "4i", 0.0553, 0, 0.2142], ["F", "4i", 0.1829, 0, 0.0548], ["F", "4i", 0.2062, 0, 0.5691]], "relaxed_in": "r²SCAN+U (U = 3 eV on W)", "starting_structure": "a calculated one from the Alexandria database"}, "values": {"sites": {"Tl1": {"Vzz_1e21_V_per_m2": -8.44, "asymmetry": 0.26}, "Tl2": {"Vzz_1e21_V_per_m2": -18.4, "asymmetry": 0.6}, "W": {"Vzz_1e21_V_per_m2": 15.8, "asymmetry": 0.75}, "F1": {"Vzz_1e21_V_per_m2": 13.2, "asymmetry": 0.1, "Vzz_axis": "along b (towards a neighbouring W)"}, "F2": {"Vzz_1e21_V_per_m2": 7.64, "asymmetry": 0.14, "Vzz_axis": "towards a neighbouring W"}, "F3": {"Vzz_1e21_V_per_m2": 6.72, "asymmetry": 0.23, "Vzz_axis": "towards a neighbouring W"}, "F4": {"Vzz_1e21_V_per_m2": 2.08, "asymmetry": 0.07, "Vzz_axis": "towards a neighbouring Tl"}}}, "ground_state": {"method": "r²SCAN+U", "program": "dft", "energy_above_hull_meV_per_atom": 60, "magnetic_order": "antiferromagnetic"}, "notes_on_the_results": {"notes": ["By Löwdin's projections, F1's p orbital along the axis of Vzz holds 1.76 electrons, and the two across it 1.94 each on average; F2's p orbital along the axis of Vzz holds 1.80 electrons, and the two across it 1.91 each on average; F3's p orbital along the axis of Vzz holds 1.81 electrons, and the two across it 1.90 each on average. These counts move charge from anions to cations, so they compare only between sites with like neighbours, and to about 0.03 electron. In our tests an imbalance of under 0.2 electron followed the gradient poorly.", "The remaining notes are on the crystal's structure and ground state.", "The lowest calculated mixture of competing phases rests on the fitted energy of W, with which that metal's compounds are usually off by 0.1 eV for each of its atoms, and seldom by over 0.3. Alloys and other metal-rich compounds of W are left out in r²SCAN+U, and one of them might lower the mixture."]}, "run_times": {"this_property": ["r²SCAN+U single point with electric field gradients (24 atoms, 80 k-points, spin-polarised): 33 s on 16 vCPUs (AMD EPYC).", "r²SCAN+U single point (24 atoms, 80 k-points, spin-polarised): 45 s on 16 vCPUs (AMD EPYC).", "Together these used 21 vCPU-minutes."]}}